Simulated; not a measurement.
{"step": "MoO(NH)* → Mo(OH)N*", "face": "β-Mo₂N(001)", "about": "Part of a network of reactions for the thermal atomic layer deposition of Mo2N on itself. The slab was cut from the crystal at rev-vdW-DF2's lattice (a = 4.244, c = 7.987 Å), and is 10.3 Å thick, with its lowest 67% of atoms held and Mo and N outermost. In rev-vdW-DF2 it had the lowest surface energy of 12 endings with the film's own formula, of 8 low-index faces that aren't polar, each in its smallest cell. In rev-vdW-DF2's tests of this slab with Cl, CO and an adatom, a finer k-mesh than the energies' moved an energy of adsorption by up to 0.03 eV (1.3%), a wider cell (where the site was the same) by 0.01 eV (0.4%), and more held layers by 0.01 eV (0.6%), where the percentages are of those energies' mean size. In rev-vdW-DF2 3.5% of the bulk crystal's phonon modes are imaginary, down to 125i cm⁻¹, so it may distort, though this slab didn't. By that functional's static energies this ending would take up more N wherever the film is stable, so a lone fragment here binds to a face that would probably be partly covered. Vibrations are taken on a rigid slab, so by the reduced mass the stretch of a bond to one of its N, other than H's, can be a quarter or more too low. The film is taken to be this form of the crystal, though it may grow in another, or be amorphous.", "method": "Plane-wave PAW DFT in our DFT code. rev-vdW-DF2 made the structures and vibrations, from starts that learned potentials proposed, and r²SCAN+rVV10, optB88-vdW and RPBE are single points on those structures. optB88-vdW is close kin to rev-vdW-DF2, so their agreement shows little, and RPBE has no dispersion, so it binds large fragments too weakly. A star marks what is adsorbed. Each fragment is alone in its cell on a clean face, where a film that grows is crowded and rough. Energies are electronic, with no zero-point energy unless they say so. The slab is Mo72N36, with its lowest 72 atoms held, in a cell of 1.08 nm² by 27.5 Å, with a dipole correction. Its k-mesh is 2×2 shifted for structures and 3×3 shifted for energies, which are extrapolated from a Gaussian smearing of 0.2 eV. Each energy had a search for lower electronic states. rev-vdW-DF2's also tested for a magnet, and the other methods have spin only where it found one. Wavenumbers are with the slab held still, so by the reduced mass the stretch of a bond to one of its atoms is too low, by up to about half where that atom is much the lighter. Reactants and products are each at their lowest found, and apart, from runs that aren't among those timed here. Atoms count as bonded within 1.22 times the sum of their covalent radii plus 0.1 Å, and hollows of different stacking aren't told apart.", "search": "The learned potential PET-MAD began 18 scans and 40 guesses with the bonds half made, and refined the lowest, which it also tried at 24 other places. Another learned potential climbed from 32 copies of the lowest tops. DFT tried 4 of the lowest paths, and a lower one may exist. Moves between sites and conformers are taken to be faster than the step. One calculator jumped between all these structures, which is the likely cause of any warning on its trajectory's energy.", "known_errors": ["Against 15 barriers of small molecules on Ru, Rh, Ir and NiAl, derived from measurements (three are those of functionals that match molecular beams, one of them RPBE), the mean absolute error was 0.41 eV (46% of the mean size) in rev-vdW-DF2, 0.50 (55%) in r²SCAN+rVV10, 0.35 (39%) in optB88-vdW and 0.16 (18%) in RPBE. On average rev-vdW-DF2 put the 7 from the gas 0.56 eV (77%) too low, the 5 splittings on the surface 0.29 eV (31%) too low and the 3 recombinations 0.28 eV (22%) too high. In rev-vdW-DF2, 29 differences between them of over 0.2 eV (0.87 on average) were 58% off, and 86% had the right sign. So rev-vdW-DF2 missed our pass mark (0.2 eV and 25%, with differences under 50% off and 85% right in sign). RPBE met it. Trends between faces are barely tested. No measured case had a halogen, a precursor or a large ligand, or was on Mo or a silicide.", "In all 26 whole reactions that were checked against tabulated enthalpies (of metal halides, carbonyls and RuO₄), all four methods put the way from the gaseous precursor to the film too far uphill, by a mean 1.6 to 1.9 eV a molecule (47% to 57% of the mean size). Their spread doesn't show this error, and how it's shared among the steps is unknown.", "A random 162 steps were searched again on PET-MAD alone, about three times as hard and from another seed. In rev-vdW-DF2 its top was over 0.1 eV lower (about 14% of a typical barrier) in 24, and that much higher in 11. Only 10 of the lower ones were converged saddles that lead to the products, and those were at most 0.5 eV lower.", "As a test of the program alone, VASP made r²SCAN+rVV10 single points on the same structures for 1099 steps of smaller fragments without spin. Its barriers differed from our DFT code's by a mean 0.004 eV (0.6% of their mean size), and by at most 0.03."], "outcome": "The top is a saddle that was converged on DFT's forces, with a negative curvature along its mode. DFT relaxations from its two sides gave the structures before and after it. Those could stop at 0.05 eV/Å, so either may be a shelf and no true minimum.", "reaction_energy_eV": {"rev-vdW-DF2": 0.81, "r²SCAN+rVV10": 0.81, "optB88-vdW": 0.81, "RPBE": 0.79, "range": "0.02 eV, 2% of their mean size (0.00 eV without RPBE)", "signs": "agree"}, "in_rev-vdW-DF2": {"apart": {"MoO(NH)*": "Mo to 4 Mo; N to 1 Mo; O to 1 Mo", "Mo(OH)N*": "Mo to 4 Mo; N to 1 Mo; O to 1 Mo"}, "along_the_path": {"before": {"eV_against_the_top_on_the_structures_mesh": -2.16, "parting_N2–H3_Å": 1.02, "forming_H3–O4_Å": 3.65, "bonded": "Mo to 4 Mo and 1 N; N to 2 Mo"}, "top": {"eV_against_the_top_on_the_structures_mesh": 0.0, "parting_N2–H3_Å": 1.34, "forming_H3–O4_Å": 1.27, "bonded": "Mo to 4 Mo and 1 N; N to 2 Mo"}, "after": {"eV_against_the_top_on_the_structures_mesh": -1.57, "parting_N2–H3_Å": 3.71, "forming_H3–O4_Å": 0.97, "bonded": "Mo to 4 Mo and 1 N; N to 2 Mo"}}, "at_the_top": {"bonds_to_the_slab_Å": {"Mo1–N(s)": [2.04], "Mo1–Mo(s)": [2.72, 2.8, 2.88, 2.94], "N2–Mo(s)": [2.04, 2.1]}, "own_bonds_Å": {"Mo1–N2": 2.06, "Mo1–H3": 2.01, "N2–H3": 1.34, "Mo1–O4": 1.82}, "bader_charge_e": -0.6, "bader_charges_e": {"Mo1": 1.08, "N2": -1.24, "H3": 0.51, "O4": -0.97}, "work_function_eV": {"clean": 4.15, "with_it": 4.89}, "d_band_centre_of_the_bonded_atoms_when_clean_eV": -0.3, "largest_move_of_a_slab_atom_Å": 0.46, "wavenumbers_cm-1": "1715i 78 107 174 208 259 328 503 604 808 1012 1579", "structure_Å": "Mo1 0.00 0.00 1.57; N2 -2.03 0.13 1.26; H3 -1.74 0.05 2.57; O4 -0.68 -0.07 3.26; Mo(s) -1.76 1.49 -0.24; Mo(s) 1.32 -1.45 -0.31; N(s) -0.14 0.08 -0.46; Mo(s) -1.83 -1.39 -0.17; Mo(s) 1.36 1.67 -0.22"}}, "run_times": ["a search for a fragment's poses with the learned potential PET-MAD (112 atoms): 1,291 s on 16 vCPUs (AMD EPYC).", "a search for a step's saddles with the learned potential PET-MAD (112 atoms): 1,148 s on 16 vCPUs (AMD EPYC).", "rev-vdW-DF2 search for a saddle and its ends in our DFT code, with the learned potential PET-MAD choosing the steps, 2 runs (112 atoms): 902 to 3,134 s each on 16 vCPUs (AMD EPYC, Intel Xeon).", "rev-vdW-DF2 relaxation of a slab in our DFT code (108 atoms): 56 s on 16 vCPUs (AMD EPYC).", "rev-vdW-DF2 single point on a slab in our DFT code, with a search for lower electronic states, 3 runs (108 to 112 atoms): 31 to 1,487 s each on 16 vCPUs (AMD EPYC, Intel Xeon).", "r²SCAN+rVV10 single point on a slab in our DFT code, with a search for lower electronic states, 2 runs (108 to 112 atoms): 227 to 329 s each on 16 vCPUs (AMD EPYC, Intel Xeon).", "optB88-vdW single point on a slab in our DFT code, with a search for lower electronic states, 2 runs (108 to 112 atoms): 76 to 95 s each on 16 vCPUs (AMD EPYC, Intel Xeon).", "RPBE single point on a slab in our DFT code, with a search for lower electronic states, 2 runs (108 to 112 atoms): 60 to 122 s each on 16 vCPUs (AMD EPYC, Intel Xeon).", "searches for saddles and their ends with a learned potential, and not DFT (112 atoms): 18 s on one shared H100.", "rev-vdW-DF2 force constants of an adsorbate by finite differences in our DFT code (112 atoms): 1,346 s on 16 vCPUs (Intel Xeon)."]}